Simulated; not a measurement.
{"material": "amorphous Hf₄₀Y₂₃Al₂₁Zr₁₆ oxynitride with 7% N", "nominal_atomic_percent": {"Al": 7.72, "Hf": 14.71, "N": 4.43, "O": 58.81, "Y": 8.46, "Zr": 5.88}, "how_its_cells_were_made": "The learned potential PET-MAD-S 1.6 cooled 6 melts of about 102 atoms (starting temperature 4300 to 4500 K) at 96 to 99 K/ps, with its pressure corrected to DFT's, to 45% of their starting temperature, and then to 300 K in a few ps. VASP, in r²SCAN+rVV10 without spin, then relaxed each glass's atoms and volume at 0 K. Springs kept the hot anions from pairing. So fast a quench leaves more disorder than a real glass has, and the composition may really crystallise or unmix.", "cell": "Number 4 of 6. One cell's values scatter about the glass's.", "atoms_in_the_cell": {"Al": 8, "Hf": 15, "N": 5, "O": 60, "Y": 9, "Zr": 6}, "structure": {"method": "A learned potential's quench, last relaxed in r²SCAN+rVV10 by our DFT code.", "cubic_cell_side_angstrom": 10.835, "positions_angstrom": {"Al": [[10.21, 0.72, 2.39], [0.8, 6.09, 8.66], [7.3, 4.27, 5.08], [4.26, 9.31, 5.81], [6.67, 4.43, 10.75], [7.36, 7.89, 5.44], [4.54, 4.46, 6.19], [0.18, 3.34, 2.7]], "Hf": [[6.85, 5.97, 2.34], [10.45, 8.13, 6.03], [4.58, 6.82, 4.35], [1.63, 2.6, 8.03], [4.68, 7.14, 7.78], [10.12, 3.73, 6.42], [7.55, 0.1, 10.76], [3.68, 4.67, 9.56], [6.98, 2.02, 2.57], [1.72, 5.9, 1.33], [8.36, 5.94, 8.21], [3.97, 8.62, 10.79], [9.85, 6.16, 3.37], [6.99, 7.97, 10.21], [9.76, 0.89, 8.06]], "N": [[7.81, 0.94, 7.21], [5.61, 8.06, 6.17], [0.31, 7.21, 2.13], [5.87, 9.1, 0.77], [10.42, 2.82, 8.32]], "O": [[0.26, 1.8, 3.51], [3.49, 6.02, 5.98], [7.74, 9.61, 5.83], [8.07, 4.24, 6.7], [8.9, 7.05, 9.81], [5.43, 3.45, 10.04], [6.06, 1.1, 1.0], [6.39, 6.11, 0.32], [1.74, 4.24, 2.81], [6.99, 3.86, 1.57], [1.89, 4.71, 8.66], [0.15, 2.02, 1.08], [6.55, 7.55, 3.72], [8.51, 7.23, 6.69], [4.76, 5.01, 7.87], [5.11, 2.04, 3.47], [6.55, 6.66, 8.58], [10.16, 4.53, 1.69], [5.35, 8.73, 9.01], [0.72, 9.07, 10.16], [2.65, 6.53, 3.61], [10.73, 10.05, 7.1], [3.17, 4.62, 0.64], [5.28, 2.83, 6.57], [3.56, 6.83, 9.51], [0.32, 10.15, 1.89], [9.99, 1.68, 6.04], [8.04, 5.2, 3.8], [7.97, 4.23, 9.57], [3.09, 9.82, 1.41], [8.56, 1.05, 1.69], [5.02, 0.02, 6.22], [8.53, 7.04, 1.86], [8.63, 9.32, 0.64], [10.26, 5.37, 7.79], [6.83, 0.1, 3.55], [0.29, 6.47, 5.14], [7.64, 2.63, 4.45], [6.16, 0.71, 9.16], [0.88, 9.1, 4.85], [5.86, 5.21, 5.29], [0.96, 0.7, 8.94], [4.97, 5.5, 2.83], [3.14, 2.65, 9.26], [3.47, 3.67, 4.87], [3.33, 1.61, 1.3], [7.85, 9.57, 9.11], [0.77, 7.63, 7.77], [3.15, 10.23, 9.71], [4.0, 8.83, 4.1], [9.05, 7.85, 4.38], [3.17, 8.87, 7.15], [1.28, 3.81, 6.37], [0.61, 6.23, 10.44], [10.53, 4.27, 4.31], [2.97, 7.37, 1.18], [9.51, 10.69, 3.91], [2.34, 1.36, 6.57], [8.81, 1.36, 9.85], [2.97, 0.42, 4.15]], "Y": [[4.61, 10.74, 2.6], [6.78, 2.7, 8.15], [9.83, 3.28, 10.56], [0.85, 0.42, 5.08], [3.78, 3.49, 2.44], [1.55, 0.32, 0.41], [4.42, 1.3, 10.29], [8.07, 9.17, 2.82], [1.91, 8.66, 2.94]], "Zr": [[8.16, 0.69, 5.18], [1.6, 9.54, 8.37], [10.23, 7.92, 0.39], [6.57, 10.08, 7.6], [1.81, 5.09, 4.8], [4.01, 1.64, 5.39]]}}, "density": {"method": "The volume that VASP's r²SCAN+rVV10 gave after the learned potential's quench.", "known_error": "It was 4% from the measured density (root mean square) in 45 oxide glasses and dense films.", "g_per_cm3": 6.88}, "thermal_conductivity": {"method": "Calculated by the harmonic theory of Allen and Feldman, in r²SCAN+rVV10 without spin, by our plane-wave PAW DFT code. That relaxed the cell's atoms again at its volume, to 0.003 eV/Å, and found its force constants by perturbation theory, at 500 eV and Γ. They were interpolated to 4×4×4 wavevectors, with the long-ranged forces of the Born charges. A mode's diffusivity sums its couplings to the others by the heat flux, and we gave that sum's delta function a Gaussian's standard deviation of 1.1 meV, which is four spacings of the lower half of the modes. The modes have Bose–Einstein statistics, and the structure is frozen at every temperature. Anharmonicity, the long free paths of sound waves, any electrons' heat and a film's interfaces are left out.", "known_error": "It usually reads low, and it failed its check on films. For about 55 bulk oxide glasses at room temperature, it gave a median 0.8 of the measured value, and 0.65 to 1.1 for eight in ten. About a quarter of those were measured as diffusivities, which we multiplied by our own heat capacities. For 19 oxide and nitride films the median was 0.8 too, but that range was 0.5 to 1.6, and it predicted the changes between one laboratory's films no better than assuming none. In–Zn and In–Ga–Zn oxides read 0.45 to 0.75, and no oxide of Hf or Zr could be checked. Other temperatures are nearly unchecked, and the cold values can be much lower still, as Si₃N₄'s was at 100 K.", "at_300_k_w_per_m_k": 0.887, "along_x_y_and_z_at_300_k_w_per_m_k": [0.862, 0.896, 0.904], "by_temperature_w_per_m_k": {"100 K": 0.421, "150 K": 0.595, "200 K": 0.725, "250 K": 0.82, "300 K": 0.887, "400 K": 0.972, "500 K": 1.02, "600 K": 1.05}}, "dielectric_response": {"method": "Perturbation theory in r²SCAN+rVV10 by our DFT code, on a shifted 2×2×2 mesh, with the ions' part from the harmonic modes at Γ. One soft mode can dominate that part in a cell.", "known_error": "These weren't themselves checked against measurements. In 356 oxide cells both constants were a median 2% above those of a method in VASP, whose static constant erred by about 25% against measured oxides. That one was 1.6 to 1.8 times too high for five of nine films with much La or Zr, and only 0.4 to 0.6 of the four highest measured constants, those of Nb₂O₅, SrTa₂O₆, LaLuO₃ and a bismuth borate.", "electronic_dielectric_constant": 4.34, "static_dielectric_constant": 19.4, "mean_born_charges_e": {"Al": 2.93, "Hf": 4.83, "N": -3.03, "O": -2.43, "Y": 3.88, "Zr": 5.09}}, "run_times": ["r²SCAN+rVV10 relaxation, perturbation theory with a field and Allen–Feldman sums in our DFT code (103 atoms): 761 s on 16 vCPUs (AMD EPYC)."]}